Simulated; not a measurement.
{"formula": "Sr2ZnGe2OS6", "space_group": "P-42_1m", "property": "band gap under pressure", "method": {"name": "r²SCAN, from cells of slightly less and more volume with the shape and atoms relaxed, at 0 K", "program": "dft", "known_error": "In our tests of r²SCAN on nine mostly stiff crystals without moments, the gap's dE/d ln V was on average 1.0 eV from the measured one and its dE/dP 7 meV per GPa, though a soft crystal's error per GPa can be many times that."}, "notes": ["The remaining notes are on the crystal's structure and ground state.", "The gap in r²SCAN is typically 20 to 30% too narrow, by our tests."], "values": {"gap_slope_with_pressure_meV_per_GPa": 40.2, "gap_slope_with_log_volume_eV": -1.99, "least_direct_gap_slope_with_log_volume_eV": -1.99, "hydrostatic_bulk_modulus_GPa": 49.5}, "structure": {"cell": {"a": 9.443, "c": 6.205}, "sites": [["Sr", "4e", 0.1584, 0.6584, 0.4998], ["Zn", "2a", 0, 0, 0], ["Ge", "4e", 0.3735, 0.8735, 0.0768], ["O", "2c", 0, 0.5, 0.8047], ["S", "4e", 0.3658, 0.8658, 0.7306], ["S", "8f", 0.0625, 0.1759, 0.7568]], "relaxed_in": "r²SCAN", "starting_structure": "a measured one from the Crystallography Open Database"}, "ground_state": {"method": "r²SCAN", "program": "dft", "energy_above_hull_meV_per_atom": 0, "band_gap_eV": 2.87, "magnetic_order": "none"}, "notes_on_the_results": {"notes": ["With 2% less and more volume (steps of 0.02 in ln V), and the shape and atoms relaxed, the pressure changes by +1.04 and −0.94 GPa, which is a bulk modulus of 49.5 GPa. Each 1% of volume changes a by 0.31% and c by 0.38%.", "The r²SCAN gap changes by +39 meV when squeezed and by −41 meV when stretched, so dE/d ln V is −1.99 eV and dE/dP is 40.2 meV per GPa.", "The least direct gap changes by +38 meV when squeezed and by −42 meV when stretched, so its dE/d ln V is −1.99 eV and its dE/dP is 40.3 meV per GPa."]}, "run_times": {"this_property": ["r²SCAN relaxation in a fixed cell, 5 runs (24 atoms, 72 k-points): from 18 s (1 step) to 50 s (5 steps) on 16 vCPUs (AMD EPYC), summing to 2.9 min.", "r²SCAN single point with band energies, 3 runs (24 atoms, 16 k-points, bands at 44 k-points): 22 to 27 s each on 16 vCPUs (AMD EPYC), summing to 74 s.", "Together these used 65 vCPU-minutes."]}}